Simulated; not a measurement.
{"series": "P on Se in 2H-MoSe₂", "what_changes": "the dopant's concentration, and with it the shape of its ordered array", "about": "These values are gathered from the members' own records, and the series may have further members that aren't given here. A pair of members is compared in the methods that have both. The methods disagree on it if two put it in opposite orders, each by more than any stated margin, and it's otherwise too close to tell if one is within that margin. Signs are counted likewise. A percentage is null where the mean size is within the margin. Agreement between methods doesn't show that they're right.", "quantities": [{"quantity": "free electrons for each dopant, with holes negative", "methods_and_checks": ["Plane-wave PAW calculations in VASP 6.6.1 (our patched build) of ordered supercells with the undoped lattice, on r²SCAN's structures (with rVV10 in a layered host), with no spin–orbit coupling. Our own script unfolds their bands onto the host's."], "members": [{"member": "1% of the Se sites (3.2×10²⁰ cm⁻³)", "note": "In r²SCAN, TASK and LAK it mixes so much with the band that its mass is rough.", "r²SCAN": -1.0, "TASK": -1.0, "LAK": -1.0}, {"member": "1.56% of the Se sites (5.0×10²⁰ cm⁻³)", "note": "In r²SCAN, TASK and LAK it mixes so much with the band that its mass is rough.", "r²SCAN": -1.0, "TASK": -1.0, "LAK": -1.0}, {"member": "2.08% of the Se sites (6.7×10²⁰ cm⁻³)", "note": "In TASK it mixes so much with the band that its mass is rough.", "HSE06": -1.0, "r²SCAN": -1.0, "TASK": -1.0, "LAK": -1.0}, {"member": "6.25% of the Se sites (2.0×10²¹ cm⁻³)", "note": "In HSE06, r²SCAN and TASK its carriers are neither clearly free nor clearly bound. In HSE06, r²SCAN and TASK a band edge isn't well defined.", "LAK": -1.0}], "agreement": {"margin": 0.15, "all methods": {"on_each_member's_sign": {"agree": 3, "disagree": 0}, "on_each_pair's_order": {"agree": 0, "disagree": 0, "too_close_to_tell": 3}}, "r²SCAN against LAK": {"on_each_member's_sign": {"agree": 3, "disagree": 0}, "on_each_pair's_order": {"agree": 0, "disagree": 0, "too_close_to_tell": 3}, "mean_difference": 0.0, "mean_absolute_difference_as_percent_of_the_mean_size": 0.0, "mean_absolute_difference_in_changes_between_members_as_percent_of_their_mean_size": null}, "TASK against LAK": {"on_each_member's_sign": {"agree": 3, "disagree": 0}, "on_each_pair's_order": {"agree": 0, "disagree": 0, "too_close_to_tell": 3}, "mean_difference": 0.0, "mean_absolute_difference_as_percent_of_the_mean_size": 0.0, "mean_absolute_difference_in_changes_between_members_as_percent_of_their_mean_size": null}}}, {"quantity": "the change in the gap between the host's band edges, at the undoped lattice, in eV", "methods_and_checks": ["Plane-wave PAW calculations in VASP 6.6.1 (our patched build) of ordered supercells with the undoped lattice, on r²SCAN's structures (with rVV10 in a layered host), with no spin–orbit coupling. Our own script unfolds their bands onto the host's. None of these functionals has the carriers' dynamical screening, which narrows a real doped crystal's gap, and only the hybrid has part of their exchange. The gap's narrowing by carriers missed our check: for Si in β-Ga₂O₃ and Zn in GaAs, HSE06 gave only about 12% of that inferred from measurements, and the meta-GGAs about 5%. For 11 isovalent dopants in tetrahedral hosts and In₂O₃, HSE06's change of gap, with the lattice free, always had the measured sign, and a median error of 0.02 eV, or 18% (15 to 34% in the meta-GGAs). It missed our check on the differences between one host's dopants. The array's shape matters. For 147 dopants in two shapes of cell, scaled to one concentration, r²SCAN's change of gap differed by a median of 0.012 eV (28% of it), and for one in ten by over 0.04 eV, or more than its own size. The edges are the host's own, at Γ and at 0.54 of the way from Γ to K, and each is the mean of any states that the dopant splits, at one k-point of the cell. Its own states, a split-off one or another valley may lie further into the gap."], "members": [{"member": "1% of the Se sites (3.2×10²⁰ cm⁻³)", "note": "In r²SCAN, TASK and LAK it mixes so much with the band that its mass is rough.", "r²SCAN": -0.047, "TASK": -0.055, "LAK": -0.049}, {"member": "1.56% of the Se sites (5.0×10²⁰ cm⁻³)", "note": "In r²SCAN, TASK and LAK it mixes so much with the band that its mass is rough.", "r²SCAN": -0.061, "TASK": -0.071, "LAK": -0.063}, {"member": "2.08% of the Se sites (6.7×10²⁰ cm⁻³)", "note": "In TASK it mixes so much with the band that its mass is rough.", "HSE06": -0.162, "r²SCAN": -0.09, "TASK": -0.104, "LAK": -0.093}, {"member": "6.25% of the Se sites (2.0×10²¹ cm⁻³)", "note": "In HSE06, r²SCAN and TASK its carriers are neither clearly free nor clearly bound. In HSE06, r²SCAN and TASK a band edge isn't well defined.", "LAK": -0.317}], "agreement": {"margin": 0.01, "all methods": {"on_each_member's_sign": {"agree": 3, "disagree": 0}, "on_each_pair's_order": {"agree": 3, "disagree": 0}}, "r²SCAN against LAK": {"on_each_member's_sign": {"agree": 3, "disagree": 0}, "on_each_pair's_order": {"agree": 3, "disagree": 0}, "mean_difference": 0.00233, "mean_absolute_difference_as_percent_of_the_mean_size": 3.4, "mean_absolute_difference_in_changes_between_members_as_percent_of_their_mean_size": 2.3}, "TASK against LAK": {"on_each_member's_sign": {"agree": 3, "disagree": 0}, "on_each_pair's_order": {"agree": 3, "disagree": 0}, "mean_difference": -0.00833, "mean_absolute_difference_as_percent_of_the_mean_size": 12.2, "mean_absolute_difference_in_changes_between_members_as_percent_of_their_mean_size": 11.4}}}, {"quantity": "the change in the gap once the lattice is free, in eV", "methods_and_checks": ["Plane-wave PAW calculations in VASP 6.6.1 (our patched build) of ordered supercells with the undoped lattice, on r²SCAN's structures (with rVV10 in a layered host), with no spin–orbit coupling. Our own script unfolds their bands onto the host's. None of these functionals has the carriers' dynamical screening, which narrows a real doped crystal's gap, and only the hybrid has part of their exchange. The gap's narrowing by carriers missed our check: for Si in β-Ga₂O₃ and Zn in GaAs, HSE06 gave only about 12% of that inferred from measurements, and the meta-GGAs about 5%. For 11 isovalent dopants in tetrahedral hosts and In₂O₃, HSE06's change of gap, with the lattice free, always had the measured sign, and a median error of 0.02 eV, or 18% (15 to 34% in the meta-GGAs). It missed our check on the differences between one host's dopants. The array's shape matters. For 147 dopants in two shapes of cell, scaled to one concentration, r²SCAN's change of gap differed by a median of 0.012 eV (28% of it), and for one in ten by over 0.04 eV, or more than its own size. The edges are the host's own, at Γ and at 0.54 of the way from Γ to K, and each is the mean of any states that the dopant splits, at one k-point of the cell. Its own states, a split-off one or another valley may lie further into the gap. To that is added the undoped host's change of gap, in r²SCAN+rVV10, under the strain that would free the doped cell."], "members": [{"member": "1% of the Se sites (3.2×10²⁰ cm⁻³)", "note": "In r²SCAN, TASK and LAK it mixes so much with the band that its mass is rough.", "r²SCAN": -0.069, "TASK": -0.077, "LAK": -0.07}, {"member": "1.56% of the Se sites (5.0×10²⁰ cm⁻³)", "note": "In r²SCAN, TASK and LAK it mixes so much with the band that its mass is rough.", "r²SCAN": -0.093, "TASK": -0.104, "LAK": -0.096}, {"member": "2.08% of the Se sites (6.7×10²⁰ cm⁻³)", "note": "In TASK it mixes so much with the band that its mass is rough.", "HSE06": -0.203, "r²SCAN": -0.132, "TASK": -0.145, "LAK": -0.134}, {"member": "6.25% of the Se sites (2.0×10²¹ cm⁻³)", "note": "In HSE06, r²SCAN and TASK its carriers are neither clearly free nor clearly bound. In HSE06, r²SCAN and TASK a band edge isn't well defined.", "LAK": -0.399}], "agreement": {"margin": 0.01, "all methods": {"on_each_member's_sign": {"agree": 3, "disagree": 0}, "on_each_pair's_order": {"agree": 3, "disagree": 0}}, "r²SCAN against LAK": {"on_each_member's_sign": {"agree": 3, "disagree": 0}, "on_each_pair's_order": {"agree": 3, "disagree": 0}, "mean_difference": 0.002, "mean_absolute_difference_as_percent_of_the_mean_size": 2.0, "mean_absolute_difference_in_changes_between_members_as_percent_of_their_mean_size": 3.1}, "TASK against LAK": {"on_each_member's_sign": {"agree": 3, "disagree": 0}, "on_each_pair's_order": {"agree": 3, "disagree": 0}, "mean_difference": -0.00867, "mean_absolute_difference_as_percent_of_the_mean_size": 8.7, "mean_absolute_difference_in_changes_between_members_as_percent_of_their_mean_size": 6.2}}}, {"quantity": "the Fermi level's depth into the valence band, in eV", "methods_and_checks": ["Plane-wave PAW calculations in VASP 6.6.1 (our patched build) of ordered supercells with the undoped lattice, on r²SCAN's structures (with rVV10 in a layered host), with no spin–orbit coupling. Our own script unfolds their bands onto the host's. The rise of the absorption edge, or of the Fermi level over the valence edge, missed our check: for 10 donors in oxides and GaN, HSE06's was always above the measured one, by a median of 0.24 eV, or 82%, and the meta-GGAs' by 0.23 to 0.29 eV. It had the right order in 39 of the 41 pairs of one lab's samples that differ by over 0.05 eV. Between two shapes of cell, for 120 donors and acceptors in r²SCAN, the dopant's effect on the Fermi level differed by a median of 0.006 eV (2% of its depth), and for one in ten by over 0.04 eV (9%). Its effect on the mass differed by under 4% of the mass for nine in ten. "], "members": [{"member": "1% of the Se sites (3.2×10²⁰ cm⁻³)", "note": "In r²SCAN, TASK and LAK it mixes so much with the band that its mass is rough.", "r²SCAN": 0.136, "TASK": 0.141, "LAK": 0.139}, {"member": "1.56% of the Se sites (5.0×10²⁰ cm⁻³)", "note": "In r²SCAN, TASK and LAK it mixes so much with the band that its mass is rough.", "r²SCAN": 0.178, "TASK": 0.186, "LAK": 0.183}, {"member": "2.08% of the Se sites (6.7×10²⁰ cm⁻³)", "note": "In TASK it mixes so much with the band that its mass is rough."}], "agreement": {"margin": 0.03, "all methods": {"on_each_member's_sign": {"agree": 2, "disagree": 0}, "on_each_pair's_order": {"agree": 1, "disagree": 0}}, "TASK against r²SCAN": {"on_each_member's_sign": {"agree": 2, "disagree": 0}, "on_each_pair's_order": {"agree": 1, "disagree": 0}, "mean_difference": 0.0065, "mean_absolute_difference_as_percent_of_the_mean_size": 4.1, "mean_absolute_difference_in_changes_between_members_as_percent_of_their_mean_size": 7.1}, "LAK against r²SCAN": {"on_each_member's_sign": {"agree": 2, "disagree": 0}, "on_each_pair's_order": {"agree": 1, "disagree": 0}, "mean_difference": 0.004, "mean_absolute_difference_as_percent_of_the_mean_size": 2.5, "mean_absolute_difference_in_changes_between_members_as_percent_of_their_mean_size": 4.8}}}, {"quantity": "the holes' optical mass, in free electron masses", "methods_and_checks": ["Plane-wave PAW calculations in VASP 6.6.1 (our patched build) of ordered supercells with the undoped lattice, on r²SCAN's structures (with rVV10 in a layered host), with no spin–orbit coupling. Our own script unfolds their bands onto the host's. The masses missed our check against measured plasma energies: for 10 pairs of host and dopant, HSE06's median error was 32%, and the meta-GGAs' 19 to 34%. In HSE06, Mo in In₂O₃ got no mass, and counts as a miss. P in Ge was within 1%, Sn in In₂O₃ about 10% too light, C in GaAs 45% too heavy, and Nb in SrTiO₃ 65% too light. Two labs' masses for Al in ZnO themselves differ by a factor of 1.8. Between two shapes of cell, for 120 donors and acceptors in r²SCAN, the dopant's effect on the Fermi level differed by a median of 0.006 eV (2% of its depth), and for one in ten by over 0.04 eV (9%). Its effect on the mass differed by under 4% of the mass for nine in ten."], "members": [{"member": "1% of the Se sites (3.2×10²⁰ cm⁻³)", "note": "In r²SCAN, TASK and LAK it mixes so much with the band that its mass is rough.", "r²SCAN": 1.06, "TASK": 1.0, "LAK": 1.03}, {"member": "1.56% of the Se sites (5.0×10²⁰ cm⁻³)", "note": "In r²SCAN, TASK and LAK it mixes so much with the band that its mass is rough.", "r²SCAN": 1.15, "TASK": 1.09, "LAK": 1.12}, {"member": "2.08% of the Se sites (6.7×10²⁰ cm⁻³)", "note": "In TASK it mixes so much with the band that its mass is rough.", "HSE06": 0.885, "r²SCAN": 1.02, "TASK": 0.97, "LAK": 1.01}], "agreement": {"margin": 0.09, "all methods": {"on_each_member's_sign": {"agree": 3, "disagree": 0}, "on_each_pair's_order": {"agree": 1, "disagree": 0, "too_close_to_tell": 2}}, "TASK against r²SCAN": {"on_each_member's_sign": {"agree": 3, "disagree": 0}, "on_each_pair's_order": {"agree": 1, "disagree": 0, "too_close_to_tell": 2}, "mean_difference": -0.0567, "mean_absolute_difference_as_percent_of_the_mean_size": 5.3, "mean_absolute_difference_in_changes_between_members_as_percent_of_their_mean_size": null}, "LAK against r²SCAN": {"on_each_member's_sign": {"agree": 3, "disagree": 0}, "on_each_pair's_order": {"agree": 1, "disagree": 0, "too_close_to_tell": 2}, "mean_difference": -0.0233, "mean_absolute_difference_as_percent_of_the_mean_size": 2.2, "mean_absolute_difference_in_changes_between_members_as_percent_of_their_mean_size": null}}}, {"quantity": "the holes' optical mass over that of the undoped host's rigid bands with as many, less one, in %", "methods_and_checks": ["Plane-wave PAW calculations in VASP 6.6.1 (our patched build) of ordered supercells with the undoped lattice, on r²SCAN's structures (with rVV10 in a layered host), with no spin–orbit coupling. Our own script unfolds their bands onto the host's. Between two shapes of cell, for 120 donors and acceptors in r²SCAN, the dopant's effect on the Fermi level differed by a median of 0.006 eV (2% of its depth), and for one in ten by over 0.04 eV (9%). Its effect on the mass differed by under 4% of the mass for nine in ten."], "members": [{"member": "1% of the Se sites (3.2×10²⁰ cm⁻³)", "note": "In r²SCAN, TASK and LAK it mixes so much with the band that its mass is rough.", "r²SCAN": 12.0, "TASK": 12.0, "LAK": 10.0}, {"member": "1.56% of the Se sites (5.0×10²⁰ cm⁻³)", "note": "In r²SCAN, TASK and LAK it mixes so much with the band that its mass is rough.", "r²SCAN": 20.0, "TASK": 20.0, "LAK": 18.0}, {"member": "2.08% of the Se sites (6.7×10²⁰ cm⁻³)", "note": "In TASK it mixes so much with the band that its mass is rough.", "HSE06": 0.0, "r²SCAN": 4.0, "TASK": 5.0, "LAK": 4.0}], "agreement": {"margin": 8.0, "all methods": {"on_each_member's_sign": {"agree": 2, "disagree": 0, "too_close_to_tell": 1}, "on_each_pair's_order": {"agree": 1, "disagree": 0, "too_close_to_tell": 2}}, "TASK against r²SCAN": {"on_each_member's_sign": {"agree": 2, "disagree": 0, "too_close_to_tell": 1}, "on_each_pair's_order": {"agree": 1, "disagree": 0, "too_close_to_tell": 2}, "mean_difference": 0.333, "mean_absolute_difference_as_percent_of_the_mean_size": 2.8, "mean_absolute_difference_in_changes_between_members_as_percent_of_their_mean_size": 6.2}, "LAK against r²SCAN": {"on_each_member's_sign": {"agree": 2, "disagree": 0, "too_close_to_tell": 1}, "on_each_pair's_order": {"agree": 1, "disagree": 0, "too_close_to_tell": 2}, "mean_difference": -1.33, "mean_absolute_difference_as_percent_of_the_mean_size": 11.1, "mean_absolute_difference_in_changes_between_members_as_percent_of_their_mean_size": 12.5}}}, {"quantity": "the lattice's mean linear strain over the dopants' density, in Å³", "methods_and_checks": [{"for": ["1% of the Se sites (3.2×10²⁰ cm⁻³)"], "about": "r²SCAN+rVV10 in VASP 6.6.1 (our patched build): the stress of an ordered supercell, relaxed at the undoped lattice, over the host's stiffness. Against measured lattices, for 17 dopants in Si, Ge, diamond, GaAs, GaSb and two oxides, the median error in the strain over the dopants' density was 0.25 Å³, or 9%, with every sign right, which passed our check. In those oxides, Nb's in SrTiO₃ was 1% too large, and Sn's in In₂O₃ 37% too small. It has no layered host."}, {"for": ["1.56% of the Se sites (5.0×10²⁰ cm⁻³)", "2.08% of the Se sites (6.7×10²⁰ cm⁻³)", "6.25% of the Se sites (2.0×10²¹ cm⁻³)"], "about": "r²SCAN+rVV10 in VASP 6.6.1 (our patched build): the stress of an ordered supercell, relaxed at the undoped lattice, over the host's stiffness. Against measured lattices, for 17 dopants in Si, Ge, diamond, GaAs, GaSb and two oxides, the median error in the strain over the dopants' density was 0.25 Å³, or 9%, with every sign right, which passed our check. In those oxides, Nb's in SrTiO₃ was 1% too large, and Sn's in In₂O₃ 37% too small. It has no layered host. "}], "members": [{"member": "1% of the Se sites (3.2×10²⁰ cm⁻³)", "note": "In r²SCAN, TASK and LAK it mixes so much with the band that its mass is rough.", "r²SCAN+rVV10": -3.16}, {"member": "1.56% of the Se sites (5.0×10²⁰ cm⁻³)", "note": "In r²SCAN, TASK and LAK it mixes so much with the band that its mass is rough.", "r²SCAN+rVV10": -3.07}, {"member": "2.08% of the Se sites (6.7×10²⁰ cm⁻³)", "note": "In TASK it mixes so much with the band that its mass is rough.", "r²SCAN+rVV10": -2.93}, {"member": "6.25% of the Se sites (2.0×10²¹ cm⁻³)", "note": "In HSE06, r²SCAN and TASK its carriers are neither clearly free nor clearly bound. In HSE06, r²SCAN and TASK a band edge isn't well defined.", "r²SCAN+rVV10": -2.06}]}, {"quantity": "the strain across c over the dopants' density, in Å³", "methods_and_checks": [{"for": ["1% of the Se sites (3.2×10²⁰ cm⁻³)"], "about": "r²SCAN+rVV10 in VASP 6.6.1 (our patched build): the stress of an ordered supercell, relaxed at the undoped lattice, over the host's stiffness. Against measured lattices, for 17 dopants in Si, Ge, diamond, GaAs, GaSb and two oxides, the median error in the strain over the dopants' density was 0.25 Å³, or 9%, with every sign right, which passed our check. In those oxides, Nb's in SrTiO₃ was 1% too large, and Sn's in In₂O₃ 37% too small. It has no layered host."}, {"for": ["1.56% of the Se sites (5.0×10²⁰ cm⁻³)", "2.08% of the Se sites (6.7×10²⁰ cm⁻³)", "6.25% of the Se sites (2.0×10²¹ cm⁻³)"], "about": "r²SCAN+rVV10 in VASP 6.6.1 (our patched build): the stress of an ordered supercell, relaxed at the undoped lattice, over the host's stiffness. Against measured lattices, for 17 dopants in Si, Ge, diamond, GaAs, GaSb and two oxides, the median error in the strain over the dopants' density was 0.25 Å³, or 9%, with every sign right, which passed our check. In those oxides, Nb's in SrTiO₃ was 1% too large, and Sn's in In₂O₃ 37% too small. It has no layered host. "}], "members": [{"member": "1% of the Se sites (3.2×10²⁰ cm⁻³)", "note": "In r²SCAN, TASK and LAK it mixes so much with the band that its mass is rough.", "r²SCAN+rVV10": 1.65}, {"member": "1.56% of the Se sites (5.0×10²⁰ cm⁻³)", "note": "In r²SCAN, TASK and LAK it mixes so much with the band that its mass is rough.", "r²SCAN+rVV10": 1.6}, {"member": "2.08% of the Se sites (6.7×10²⁰ cm⁻³)", "note": "In TASK it mixes so much with the band that its mass is rough.", "r²SCAN+rVV10": 1.51}, {"member": "6.25% of the Se sites (2.0×10²¹ cm⁻³)", "note": "In HSE06, r²SCAN and TASK its carriers are neither clearly free nor clearly bound. In HSE06, r²SCAN and TASK a band edge isn't well defined.", "r²SCAN+rVV10": 0.83}]}, {"quantity": "the strain along c over the dopants' density, in Å³", "methods_and_checks": [{"for": ["1% of the Se sites (3.2×10²⁰ cm⁻³)"], "about": "r²SCAN+rVV10 in VASP 6.6.1 (our patched build): the stress of an ordered supercell, relaxed at the undoped lattice, over the host's stiffness. Against measured lattices, for 17 dopants in Si, Ge, diamond, GaAs, GaSb and two oxides, the median error in the strain over the dopants' density was 0.25 Å³, or 9%, with every sign right, which passed our check. In those oxides, Nb's in SrTiO₃ was 1% too large, and Sn's in In₂O₃ 37% too small. It has no layered host."}, {"for": ["1.56% of the Se sites (5.0×10²⁰ cm⁻³)", "2.08% of the Se sites (6.7×10²⁰ cm⁻³)", "6.25% of the Se sites (2.0×10²¹ cm⁻³)"], "about": "r²SCAN+rVV10 in VASP 6.6.1 (our patched build): the stress of an ordered supercell, relaxed at the undoped lattice, over the host's stiffness. Against measured lattices, for 17 dopants in Si, Ge, diamond, GaAs, GaSb and two oxides, the median error in the strain over the dopants' density was 0.25 Å³, or 9%, with every sign right, which passed our check. In those oxides, Nb's in SrTiO₃ was 1% too large, and Sn's in In₂O₃ 37% too small. It has no layered host. "}], "members": [{"member": "1% of the Se sites (3.2×10²⁰ cm⁻³)", "note": "In r²SCAN, TASK and LAK it mixes so much with the band that its mass is rough.", "r²SCAN+rVV10": -12.77}, {"member": "1.56% of the Se sites (5.0×10²⁰ cm⁻³)", "note": "In r²SCAN, TASK and LAK it mixes so much with the band that its mass is rough.", "r²SCAN+rVV10": -12.42}, {"member": "2.08% of the Se sites (6.7×10²⁰ cm⁻³)", "note": "In TASK it mixes so much with the band that its mass is rough.", "r²SCAN+rVV10": -11.81}, {"member": "6.25% of the Se sites (2.0×10²¹ cm⁻³)", "note": "In HSE06, r²SCAN and TASK its carriers are neither clearly free nor clearly bound. In HSE06, r²SCAN and TASK a band edge isn't well defined.", "r²SCAN+rVV10": -7.84}]}]}